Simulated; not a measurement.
{"formula": "PtSnTe4", "space_group": "P2/m", "property": "plasma frequency and Fermi velocity", "method": {"name": "r²SCAN+rVV10", "program": "The DFT code and BoltzTraP2 26.3.1", "known_error": "In our tests on 28 metals, its plasma frequencies missed the measured ones by 13% in the median and were mostly too high, most of all in the magnets Fe and FeSn, at 1.7 and 2.6 times the measured."}, "notes": ["BoltzTraP2 interpolated the bands from 876 irreducible k-points. The sums over the Fermi surface are at 300 K, without spin–orbit coupling. The plasma frequency is Drude's, unscreened. All electrons are taken to have one mean free path λ, which isn't calculated. Correlations that make electrons heavier are left out."], "structure": {"cell": {"a": 5.828, "b": 4.107, "c": 7.093, "beta": 91.1}, "sites": [["Pt", "1a", 0, 0, 0], ["Sn", "1f", 0, 0.5, 0.5], ["Te", "2m", 0.2809, 0, 0.3141], ["Te", "2n", 0.2493, 0.5, 0.8601]], "relaxed_in": "r²SCAN+rVV10", "starting_structure": "a calculated one from the Alexandria database"}, "values": {"plasma_frequency_eV": 2.4, "rms_fermi_velocity_1e5_m_per_s": 5.21, "resistivity_times_mean_free_path_1e-16_ohm_m2": 48.0, "lowest_plasma_frequency_eV": 2.13, "highest_plasma_frequency_eV": 2.72, "resistivity_times_mean_free_path_along_best_axis_1e-16_ohm_m2": 37.8, "resistivity_times_mean_free_path_along_worst_axis_1e-16_ohm_m2": 56.3}, "ground_state": {"method": "r²SCAN+rVV10", "program": "dft", "energy_above_hull_meV_per_atom": 21, "magnetic_order": "none"}, "notes_on_the_results": {"notes": ["The plasma frequency is 2.72 eV at 3° from the normal to the bc plane, 2.30 along b and 2.13 at 3° from c, with a root mean square of 2.40. On their own k-mesh, these sums have 0.23 states per eV and atom at the Fermi level.", "The resistivity times λ is 37.8 × 10⁻¹⁶ Ω m² at 6° from the normal to the bc plane, 54.6 along b and 56.3 at 6° from c, with a harmonic mean of 48.0."]}, "run_times": {"this_property": ["r²SCAN+rVV10 single point with band energies, 5 runs (6 atoms, 280 k-points): from 7 s (bands at 124 k-points) to 15 s (bands at 876 k-points) on 16 vCPUs (AMD EPYC), summing to 57 s.", "BoltzTraP2, band interpolation and Boltzmann transport, 3 runs (6 atoms, 5 bands): from 4 s (124 irreducible k-points) to 6 s (876 irreducible k-points) on 4 vCPUs (AMD EPYC), summing to 15 s.", "Together these used 16 vCPU-minutes."]}}